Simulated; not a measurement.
{"formula": "Y6ZnTe3Se2", "space_group": "C2/m", "property": "Bader charges", "method": {"name": "r²SCAN+rVV10, with Bader's analysis of the density", "program": "our DFT code", "known_error": "In our tests on over 100 crystals, our DFT code's and VASP's mean charges of an element differed by 0.01 e in the median, and by about 0.3 e at most, in perchlorates, where our DFT code's match a calculation with all the electrons."}, "notes": ["A Bader charge is not an oxidation state: in a salt it's usually smaller, and in an alloy it also counts how the atoms share the space.", "Our own script averages the atoms' charges, and gives any maximum of the density on a bond between two like atoms of a non-metal or metalloid to those atoms.", "Electrons between the atoms, as in an electride, count as an atom's unless the density has a maximum there.", "The values leave out spin–orbit coupling."], "structure": {"cell": {"a": 7.269, "b": 12.565, "c": 7.41, "beta": 108.94}, "sites": [["Y", "4i", 0.2467, 0, 0.7757], ["Y", "8j", 0.2343, 0.161, 0.2214], ["Zn", "2a", 0, 0, 0], ["Te", "2d", 0, 0.5, 0.5], ["Te", "4h", 0, 0.1716, 0.5], ["Se", "4g", 0, 0.3344, 0]], "relaxed_in": "r²SCAN+rVV10", "starting_structure": "a calculated one from the Alexandria database"}, "values": {"mean_charges_e": {"Y": 1.66, "Zn": -2.32, "Te": -1.48, "Se": -1.61}, "mean_basin_volumes_Å3": {"Y": 16.9, "Zn": 34.0, "Te": 39.9, "Se": 32.5}}, "ground_state": {"method": "r²SCAN+rVV10", "program": "our DFT code", "energy_above_hull_meV_per_atom": 0, "magnetic_order": "none"}, "run_times": {"this_property": ["Our DFT code, r²SCAN+rVV10 single point with Bader charges (12 atoms, 288 k-points): 31 s on 16 vCPUs (AMD EPYC)."]}}